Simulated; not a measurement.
{"formula": "CaSn3S4", "space_group": "Pm", "property": "infrared spectrum", "method": {"name": "r²SCAN+rVV10, from the harmonic vibrations at Γ and the Born charges, with the response to a field in r²SCAN", "program": "dft", "known_error": "In our tests of r²SCAN on 200 measured infrared and Raman lines of 41 crystals, half of the frequencies were within 1.6% and nine in ten within 7%, soft ones worst, but no intensity was compared with a measurement."}, "notes": ["By symmetry, the optical modes are 14A′ + 7A″, seen in both Raman and infrared spectra.", "Only a few kinds of bond are examined in naming a mode's motion, so it may also stretch others.", "The lines are at their harmonic, transverse frequencies. Stability away from Γ wasn't calculated. Intensities are areas, averaged over directions and for a mole of the formula as it's written. A relative one has the largest as 100. Brackets give the direction of the field that is absorbed. Only the main shares of the kinetic energy are given.", "The values leave out spin–orbit coupling."], "caution": "The crystal's structure or ground state is in some doubt; see the notes after the results.", "values": {"infrared_active_lines": 21, "strongest_line_cm-1": 125, "its_intensity_km_per_mol": 1362, "total_intensity_km_per_mol": 6558, "highest_polar_longitudinal_frequency_cm-1": 286, "lines": [{"frequency_cm-1": 37, "symmetry": "A″ (∥ b)", "relative_intensity": 0, "raman_active": true, "kinetic_energy": "Sn 68%, S 23%"}, {"frequency_cm-1": 39, "symmetry": "A′ (⊥ b)", "relative_intensity": 0, "raman_active": true, "kinetic_energy": "Sn 60%, S 28%"}, {"frequency_cm-1": 51, "symmetry": "A′ (⊥ b)", "relative_intensity": 12, "raman_active": true, "kinetic_energy": "Sn 85%"}, {"frequency_cm-1": 56, "symmetry": "A″ (∥ b)", "relative_intensity": 0, "raman_active": true, "kinetic_energy": "Sn 92%"}, {"frequency_cm-1": 72, "symmetry": "A′ (⊥ b)", "relative_intensity": 4, "raman_active": true, "kinetic_energy": "Sn 77%, S 15%"}, {"frequency_cm-1": 81, "symmetry": "A″ (∥ b)", "relative_intensity": 0, "raman_active": true, "kinetic_energy": "Ca 46%, Sn 32%, S 22%"}, {"frequency_cm-1": 86, "symmetry": "A′ (⊥ b)", "relative_intensity": 0, "raman_active": true, "kinetic_energy": "Sn 45%, Ca 33%, S 23%"}, {"frequency_cm-1": 93, "symmetry": "A′ (⊥ b)", "relative_intensity": 4, "raman_active": true, "kinetic_energy": "Sn 82%, S 16%"}, {"frequency_cm-1": 125, "symmetry": "A″ (∥ b)", "relative_intensity": 100, "raman_active": true, "kinetic_energy": "S 81%, Sn 19%", "motion": "stretches Sn–S"}, {"frequency_cm-1": 137, "symmetry": "A′ (⊥ b)", "relative_intensity": 17, "raman_active": true, "kinetic_energy": "S 50%, Ca 25%, Sn 24%"}, {"frequency_cm-1": 155, "symmetry": "A′ (⊥ b)", "relative_intensity": 68, "raman_active": true, "kinetic_energy": "S 74%, Sn 24%", "motion": "stretches Sn–S"}, {"frequency_cm-1": 159, "symmetry": "A″ (∥ b)", "relative_intensity": 77, "raman_active": true, "kinetic_energy": "S 84%", "motion": "stretches Sn–S"}, {"frequency_cm-1": 186, "symmetry": "A″ (∥ b)", "relative_intensity": 3, "raman_active": true, "kinetic_energy": "S 90%", "motion": "stretches Sn–S"}, {"frequency_cm-1": 192, "symmetry": "A′ (⊥ b)", "relative_intensity": 10, "raman_active": true, "kinetic_energy": "S 60%, Ca 30%", "motion": "stretches Ca–S"}, {"frequency_cm-1": 195, "symmetry": "A′ (⊥ b)", "relative_intensity": 63, "raman_active": true, "kinetic_energy": "S 73%, Ca 16%", "motion": "stretches Sn–S"}, {"frequency_cm-1": 200, "symmetry": "A′ (⊥ b)", "relative_intensity": 61, "raman_active": true, "kinetic_energy": "S 64%, Ca 30%", "motion": "stretches Ca–S"}, {"frequency_cm-1": 203, "symmetry": "A″ (∥ b)", "relative_intensity": 11, "raman_active": true, "kinetic_energy": "S 67%, Ca 33%", "motion": "stretches Ca–S"}, {"frequency_cm-1": 210, "symmetry": "A′ (⊥ b)", "relative_intensity": 41, "raman_active": true, "kinetic_energy": "S 84%", "motion": "stretches Sn–S"}, {"frequency_cm-1": 216, "symmetry": "A′ (⊥ b)", "relative_intensity": 3, "raman_active": true, "kinetic_energy": "S 82%, Sn 17%", "motion": "stretches Sn–S"}, {"frequency_cm-1": 236, "symmetry": "A′ (⊥ b)", "relative_intensity": 4, "raman_active": true, "kinetic_energy": "S 88%", "motion": "stretches Ca–S and Sn–S"}, {"frequency_cm-1": 282, "symmetry": "A′ (⊥ b)", "relative_intensity": 0, "raman_active": true, "kinetic_energy": "S 82%", "motion": "stretches Sn–S"}]}, "structure": {"cell": {"a": 4.204, "b": 4.015, "c": 11.444, "beta": 95.91}, "sites": [["Ca", "1a", 0, 0, 0], ["Sn", "1a", 0.1316, 0, 0.5137], ["Sn", "1b", 0.4754, 0.5, 0.745], ["Sn", "1b", 0.6082, 0.5, 0.2507], ["S", "1a", 0.1772, 0, 0.2558], ["S", "1a", 0.8878, 0, 0.7561], ["S", "1b", 0.4915, 0.5, 0.9761], ["S", "1b", 0.7225, 0.5, 0.4786]], "relaxed_in": "r²SCAN+rVV10", "starting_structure": "a calculated one from the Open Quantum Materials Database"}, "ground_state": {"method": "r²SCAN+rVV10", "program": "dft", "energy_above_hull_meV_per_atom": 56, "magnetic_order": "none"}, "notes_on_the_results": {"notes": ["The Born charges, as means over directions and each element's atoms, are 2.62 for Ca, 3.86 for Sn and −3.55 for S. A line's dipole needn't follow from the mean Born charges, since their principal values run from 2.66 to 4.73 for Sn and from −4.63 to −2.12 for S.", "The remaining notes are on the crystal's structure and ground state.", "At its size, the gap in r²SCAN+rVV10 is typically 20 to 40% too narrow, by our tests, and can be under half the real one."]}, "run_times": {"this_property": ["r²SCAN+rVV10 finite-difference Γ-point phonons with their ground state (8 atoms, 196 k-points): 97 s on 16 vCPUs (AMD EPYC).", "r²SCAN DFPT permittivity and Born charges with their ground state (8 atoms, 196 k-points, 432-point k-mesh for the density and further k-points of its own for the field's response): 2.8 min on 16 vCPUs (AMD EPYC).", "Together these used 70 vCPU-minutes."]}}